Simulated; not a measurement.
{"formula": "NpB2O6", "space_group": "C2", "property": "refractive index and optical absorption", "method": {"name": "r²SCAN+rVV10 by independent particles, moved to HSE06's gap, without excitons, local fields, phonons or spin–orbit coupling", "program": "dft", "known_error": "We have no test on magnets, and in our tests on 54 other crystals with direct gaps over 1.2 eV, it missed the refractive index measured below the gap by 3% on average."}, "notes": ["Spin–orbit coupling, which is left out, splits a partly filled f shell, and may change the gap and this spectrum markedly.", "The onsets share the error of HSE06's gap. We have no test on such magnets, and in our tests on four magnetic dioxides of actinides HSE06 missed the measured gap by 0.3 eV on average.", "The remaining notes are on the crystal's structure and ground state.", "A partly filled 5f shell has several states in r²SCAN, and a calculation can end in one that is up to 0.1 eV per atom above the lowest, with another gap and another ranking of the magnetic orders.", "The ground state's moments on neptunium are the spins alone, without the orbital moments that spin–orbit coupling brings. The real moments on neptunium, and their order, may be quite different, or they may vanish.", "r²SCAN puts the filled 5f levels of neptunium too high and the empty ones too low, so the real gap may be much wider than r²SCAN's, as it was by 1.5 to 2 eV in our tests of three dioxides.", "With spin–orbit coupling a gap in r²SCAN+rVV10 is usually too narrow, so it needn't be nearer the real one than the gap without.", "r²SCAN+rVV10 can choose the wrong magnetic order, or give one to a crystal that really has none."], "caution": "Some of these results are doubtful; see the notes after them.", "values": {"refractive_index_at_long_wavelengths": 1.75, "electronic_permittivity": 3.08, "refractive_index_at_589_nm": 1.78, "refractive_index_at_589_nm_by_polarisation": {"at 50° from c": 1.72, "along b": 1.78, "at 32° from a": 1.83}, "birefringence_at_long_wavelengths": 0.107, "birefringence_at_589_nm": 0.104, "abbe_number": 44, "onset_of_direct_absorption_at_1_per_μm_eV": 5.05, "onset_above_band_gap_eV": 1.41, "onset_of_direct_absorption_at_10_per_μm_eV": 5.27, "direct_absorption_at_589_nm_per_μm": 0, "efficiency_of_an_ideal_solar_cell_0.5_μm_thick_by_direct_absorption_percent": 0.0}, "structure": {"cell": {"a": 10.246, "b": 4.152, "c": 5.551, "beta": 108.33}, "sites": [["Np", "2a", 0, 0, 0], ["B", "4c", 0.1988, 0.5941, 0.3988], ["O", "4c", 0.0946, 0.4833, 0.2076], ["O", "4c", 0.1134, 0.9952, 0.821], ["O", "4c", 0.2148, 0.9251, 0.4009]], "relaxed_in": "r²SCAN+rVV10", "starting_structure": "a guess, made by putting other elements into another crystal's structure, and relaxing or resizing it with learned potentials"}, "ground_state": {"method": "r²SCAN+rVV10", "program": "dft", "energy_above_hull_meV_per_atom": 0, "magnetic_order": "antiferromagnetic", "kind_of_order_is_decided_in_this_method": false}, "notes_on_the_results": {"notes": ["Every transition is moved up by 2.56 eV, which makes the least direct gap 3.66 eV, as in HSE06. That is also its band gap, to within 0.02 eV.", "The transition across r²SCAN+rVV10's least direct gap is forbidden or nearly so: its Kane energy 2|p|²/m is under 0.01 eV. No transition at that point up to 3.0 eV higher has a mean Kane energy of 1 eV.", "Direct absorption that is under 1 per μm, but can still matter in a thick piece, begins at the least direct gap of 3.66 eV.", "Some polarisation reaches 1 per μm at 4.14 eV, but from 4.35 to 5.01 eV none does, and only at 6.32 eV do they all. The first polarisation lies at 51° from c and the last at 31° from a, 89° apart. In between, the strongest absorption falls back to 0.00 per μm, at 4.47 eV.", "Up to 11 eV, the mean ε₂, smoothed by 0.1 eV, has peaks of 2.1 at 5.9 eV, 1.3 at 7.9 eV and 2.8 at 9.8 eV.", "The shift exceeds the gap that it corrects, so the strength of the absorption near the edge is uncertain. Where that absorption is strong, the index is uncertain too, even at long wavelengths. In a magnet one shift for all transitions is crude, and those within an ion's own shell, which colour many such crystals, are missing. Local fields would lower the index and the absorption most for light polarised perpendicular to its layers. In our tests on four layered semiconductors, that index less the one within the layers was 0.2 to 0.6 too high, so a large birefringence may be half the real one, and a small one many times too small or of the wrong sign. With Np, spin–orbit coupling could lower the edge by anything from almost nothing to about 1.2 eV, and no value from this spectrum is corrected for that. If p, d or f levels of Np form a band edge, spin–orbit coupling mixes them, which can brighten a weak or forbidden transition, though not one that parity forbids, and can shrink the spread between polarisations. r²SCAN+rVV10 misplaces the f levels of Np, so the transitions from or to them are unreliable.", "A weaker band lies below the main absorption, and the onset at 1 per μm may be either's.", "The remaining notes are on the crystal's structure and ground state.", "The magnetic order is undecided, since the lowest states are too close to rank with confidence.", "The gap depends on the order: in r²SCAN+rVV10 and on the same k-points, another state, with a net moment of 1.0 μB per formula unit, has a gap that is 0.12 eV narrower."]}, "run_times": {"this_property": ["HSE06 single point with band energies, 2 runs (18 atoms, 40 k-points, bands at 5 k-points, spin-polarised): 5.1 to 7.9 min each on 16 vCPUs (AMD EPYC).", "PBEsol+U single point, 2 runs (18 atoms, 18 k-points, spin-polarised): 16 to 31 s each on 4 vCPUs (AMD EPYC).", "PBEsol+U search for the lowest filling of the orbitals (18 atoms, 18 k-points, spin-polarised, light settings): 94 s on 4 vCPUs (AMD EPYC).", "r²SCAN+rVV10 single point with independent-particle optics, 2 runs (18 atoms, 192 k-points, spin-polarised): 88 s (1 k-point for the optics, 47 empty bands) and 14 min (75 empty bands, k·p interpolation between the k-points) on 16 vCPUs (AMD EPYC).", "Together these used 7.7 vCPU-hours."]}}